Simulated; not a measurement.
{"step": "Rh(CH2CHCHCH2)(Cp)* → Rh(CH2CHCCH2)(Cp)* + H*", "covered_by": "CO*, 12 in the cell, or 7.6 a nm²", "abbreviations": {"Cp": "cyclopentadienyl, C5H5"}, "face": "Rh(111)", "about": "Part of a network of reactions for the thermal atomic layer deposition of Rh on itself. The slab was cut from the crystal at rev-vdW-DF2's lattice (a = 3.811 Å), and is 6.6 Å thick, with its lowest 50% of atoms held. In rev-vdW-DF2's tests of this slab with Cl, CO and an adatom, a finer k-mesh than the energies' moved an energy of adsorption by up to 0.01 eV (0.6%), a wider cell (where the site was the same) by 0.04 eV (2.1%), and more held layers by 0.06 eV (3.0%), where the percentages are of those energies' mean size. The clean slab has no moment in rev-vdW-DF2, but r²SCAN+rVV10 has a magnetic state that is 3 meV an atom lower, which isn't used.", "method": "Plane-wave PAW DFT in our DFT code. rev-vdW-DF2 made the structures and vibrations, from starts that learned potentials proposed, and r²SCAN+rVV10, optB88-vdW and RPBE are single points on those structures. optB88-vdW is close kin to rev-vdW-DF2, so their agreement shows little. RPBE has no dispersion, so it binds large fragments too weakly, to the slab and to each other. A star marks what is adsorbed. Energies are electronic, with no zero-point energy unless they say so. PET-MAD ran with D3 dispersion. The slab is Rh100, with its lowest 50 atoms held, in a cell of 1.57 nm² by 25 Å, with a dipole correction. Its k-mesh is 2×2 shifted for structures and 3×3 for energies, which are extrapolated from a Gaussian smearing of 0.2 eV. Each energy had a search for lower electronic states. rev-vdW-DF2's also tested for a magnet, and the other methods have spin only where it found one. In a bond or a structure the slab's atoms are marked (s) and the layer's (l), and z is from the slab's highest atom under the layer alone. Atoms count as bonded within 1.22 times the sum of their covalent radii plus 0.1 Å, and hollows of different stacking aren't told apart. Wavenumbers are with the slab held still, so by the reduced mass the stretch of a bond to one of its atoms is too low, by up to about half where that atom is much the lighter. The layer is held still too, so the stretch of a heavy atom's bond to one of its light atoms can be several times too low. The layer's copies are spectators, and whatever the equation names is added to them. Every structure has that same count, which stay whole on the slab but are arranged anew, and its energy is taken against the layer alone, as its own search arranged it, which needn't be the lowest way. What is added can squeeze the spectators into the rest of a small cell, which can cost more than on a wide face at this coverage. Only a metal atom that is added, bare or in a complex, may bond to spectators, and not if one of its ligands is their like. Any other bond to one counts as another species, and so as another step. Whether such a layer would form, or last at a process's temperature, isn't tested here. Each reactant and product is at its lowest found, in a cell of its own with the whole layer. But Rh(CH2CHCHCH2)(Cp)* was sought by landing the free molecule, so a lower form may lie behind a barrier. A path may pass through such a form, and the values still count from the given one.", "the_layer_alone_in_rev-vdW-DF2": {"copies_by_their_bonds": {"C to 3 Rh": 9, "C to 1 Rh": 3}}, "search": "The learned potential PET-MAD began 18 scans and 40 guesses with the bonds half made, tried tops in 112 further arrangements of the spectators, and refined the lowest. DFT tried 2 of its lowest paths, and a lower one may exist. Moves between sites, of the spectators too, are taken to be faster than the step.", "known_errors": ["Against 15 barriers of small molecules on Ru, Rh, Ir and NiAl, derived from measurements (three are those of functionals that match molecular beams, one of them RPBE), the mean absolute error was 0.41 eV (46% of the mean size) in rev-vdW-DF2, 0.50 (55%) in r²SCAN+rVV10, 0.35 (39%) in optB88-vdW and 0.16 (18%) in RPBE. On average rev-vdW-DF2 put the 7 from the gas 0.56 eV (77%) too low, the 5 splittings on the surface 0.29 eV (31%) too low and the 3 recombinations 0.28 eV (22%) too high. In rev-vdW-DF2, 29 differences between them of over 0.2 eV (0.87 on average) were 58% off, and 86% had the right sign. So rev-vdW-DF2 missed our pass mark (0.2 eV and 25%, with differences under 50% off and 85% right in sign). RPBE met it. Trends between faces are barely tested. No measured case had a halogen, a precursor or a large ligand, or was on Mo or a silicide.", "In all 26 whole reactions that were checked against tabulated enthalpies (of metal halides, carbonyls and RuO₄), all four methods put the way from the gaseous precursor to the film too far uphill, by a mean 1.6 to 1.9 eV a molecule (47% to 57% of the mean size). Their spread doesn't show this error, and how it's shared among the steps is unknown.", "That check is of clean faces. Among spectators only two values were checked, water's binding among O on Ru and CO's barrier to burning among O on Rh (with 0.44 of a layer, against the measured 0.5), and the mean absolute error was 0.18 eV (20% of the mean size) in rev-vdW-DF2, 0.33 (37%) in r²SCAN+rVV10, 0.18 (21%) in optB88-vdW and 0.27 (30%) in RPBE. These are too few for a pass.", "A lower arrangement may exist. A fragment that is no step's reactant has seldom had such a start.", "Of 161 random states and tops on covered faces, a search twice as long from another seed found one lower by over 0.1 eV for 29 (18%), by 1.12 eV at most, and only a higher one for 25. It found one for 1 of the 2 that had none.", "In 14 random cases with no spin in the narrower cells, VASP's r²SCAN+rVV10 gave the saddles' heights over their two ends within 0.008 eV of this program's on average (1.0% of their mean size), and 0.04 eV at worst."], "outcome": "The top is a saddle that was converged on DFT's forces, with a negative curvature along its mode. DFT relaxations from its two sides gave the structures before and after it. Those could stop at 0.05 eV/Å, so either may be a shelf and no true minimum.", "top_above_the_reactants_eV": {"covered": {"rev-vdW-DF2": 1.32, "r²SCAN+rVV10": 1.26, "optB88-vdW": 1.36, "RPBE": 1.58, "range": "0.32 eV, 23% of their mean size (0.10 eV without RPBE)"}, "clean": {"rev-vdW-DF2": 0.65, "r²SCAN+rVV10": 0.6, "optB88-vdW": 0.76, "RPBE": 0.89}}, "top_above_the_free_molecule_eV": {"covered": {"rev-vdW-DF2": -1.2, "r²SCAN+rVV10": -1.9, "optB88-vdW": -1.11, "RPBE": 2.75, "range": "4.65 eV, 267% of their mean size (0.79 eV without RPBE)", "signs": "differ, but only by RPBE's"}, "clean": {"rev-vdW-DF2": -2.18, "r²SCAN+rVV10": -2.69, "optB88-vdW": -2.04, "RPBE": 0.31}}, "rise_of_the_top_from_the_clean_face_eV": {"rev-vdW-DF2": 0.99, "r²SCAN+rVV10": 0.79, "optB88-vdW": 0.93, "RPBE": 2.43, "range": "1.64 eV, 128% of their mean size (0.20 eV without RPBE)", "signs": "agree"}, "entrance": "PET-MAD pressed the molecule through the layer onto the slab and lifted it off in several ways, and DFT relaxed only the highest point of the lowest one or two, with the height of its centre held and springs that keep its bonds from stretching far, which can raise it. A point whose layer then moved by over 0.8 Å is passed over, so the easiest way in may be lower. It lay 2.6 Å from the slab, and at -0.38 eV against the free molecule in rev-vdW-DF2. So no clear barrier over the gas was seen, but the potential may hide one further in. The layer moved by up to 0.5 Å in that relaxation, so a point further in may lie higher.", "rates": {"about": "By transition-state theory, at kT/h over the highest in free energy of the top and the two sides, with no tunnelling, diffusion or count of equivalent paths. Where two fragments meet, a constant is per site, and is to be multiplied by both coverages. The adsorbate's atoms vibrate harmonically on a rigid slab, with imaginary modes and those under 50 cm⁻¹ raised to that, which understates the entropy of what is loosely bound. They leave out the layer's own vibrations and the entropy of its arrangements. The products apart have no energy here, so no rise to them is counted.", "°C": [200, 300, 400], "forward": {"rev-vdW-DF2_zero_point_change_to_the_top_eV": -0.19, "rev-vdW-DF2_prefactor_over_the_top_at_300_°C_per_s": "5.5e+12", "log10_rate_constant_per_s": {"rev-vdW-DF2": [0.6, 2.8, 4.3], "r²SCAN+rVV10": [1.3, 3.3, 4.8], "optB88-vdW": [0.2, 2.5, 4.1], "RPBE": [-2.2, 0.5, 2.4], "range": [3.5, 2.8, 2.4], "range_without_RPBE": [1.1, 0.8, 0.7]}}, "from_the_gas": {"about": "Of an ideal gas that is trapped at every collision, and then either leaves or takes this step, on 15 sites a nm². It assumes a free way to where the path begins, which may be a ready hole in the layer, so the real chance may be orders of magnitude lower.", "collisions_per_site_and_s_at_10_Pa": [5400.0, 4900.0, 4500.0], "log10_chance_per_collision_if_the_way_in_is_free": {"rev-vdW-DF2": [0.0, 0.0, 0.0], "r²SCAN+rVV10": [0.0, 0.0, 0.0], "optB88-vdW": [0.0, 0.0, 0.0], "RPBE": [-34.4, -29.4, -25.8], "range": [34.4, 29.4, 25.8], "range_without_RPBE": [0.0, 0.0, 0.0]}}}, "in_rev-vdW-DF2": {"apart": {"Rh(CH2CHCHCH2)(Cp)*": "Rh to 3 Rh; C to 1 Rh (×5)"}, "along_the_path": {"before": {"eV_against_the_top_on_the_structures_mesh": -1.16, "parting_C7–H8_Å": 1.09, "bonded": "Rh to 3 Rh; C to 1 Rh (×5)"}, "top": {"eV_against_the_top_on_the_structures_mesh": 0.0, "parting_C7–H8_Å": 1.7, "bonded": "Rh to 3 Rh; C to 1 Rh (×6); H to 1 Rh"}, "after": {"eV_against_the_top_on_the_structures_mesh": -0.13, "parting_C7–H8_Å": 2.26, "bonded": "Rh to 3 Rh; C to 1 Rh (×6); H to 2 Rh"}}, "at_the_top": {"bonds_to_the_slab_Å": {"Rh1–Rh(s)": [2.58, 2.68, 2.83], "C7–Rh(s)": [2.09], "H8–Rh(s)": [1.57], "C12–Rh(s)": [2.2], "C14–Rh(s)": [2.13], "C16–Rh(s)": [2.2], "C18–Rh(s)": [2.22], "C20–Rh(s)": [2.23]}, "own_bonds_Å": {"Rh1–C2": 2.18, "Rh1–C5": 2.15, "C2–C5": 1.42, "Rh1–C7": 2.1, "C5–C7": 1.45, "Rh1–C9": 2.14, "C7–C9": 1.44, "Rh1–C14": 2.36, "C12–C14": 1.48, "Rh1–H15": 1.87, "C14–H15": 1.16, "C14–C16": 1.48, "C16–C18": 1.43, "C12–C20": 1.43, "C18–C20": 1.47}, "bader_charge_e": 0.4, "bader_charges_e": {"Rh1": 0.36, "C2": -0.1, "C5": -0.03, "C7": -0.15, "C9": -0.07, "C12": -0.08, "C14": -0.17, "C16": -0.08, "C18": -0.08, "C20": -0.08}, "work_function_eV": {"the_layer_alone": 6.87, "with_it": 5.74}, "wavenumbers_cm-1": "471i 69 100 113 138 147 183 193 217 254 303 327 334 343 354 359 394 446 520 558 588 613 684 731 756 763 818 825 859 870 892 908 921 941 951 959 986 1015 1026 1057 1072 1179 1186 1228 1244 1261 1303 1354 1355 1360 1414 1454 2023 2340 3013 3036 3093 3102 3117 3148 3149 3169 3187", "to_the_nearest_spectators_Å": ["H6–O(l) 2.16", "H10–C(l) 2.36", "H13–C(l) 2.39"], "structure_Å": "Rh1 0.00 0.00 2.04; C2 0.88 0.82 3.86; H3 1.86 0.44 4.16; H4 0.10 0.75 4.61; C5 0.88 1.79 2.82; H6 1.82 2.17 2.44; C7 -0.34 2.07 2.10; H8 -0.48 3.67 1.52; C9 -1.48 1.40 2.67; H10 -2.43 1.36 2.14; H11 -1.60 1.35 3.76; C12 0.87 -3.26 2.06; H13 1.81 -2.93 2.48; C14 -0.29 -2.34 2.01; H15 -0.31 -1.62 2.92; C16 -1.49 -3.22 2.03; H17 -2.42 -2.85 2.44; C18 -1.07 -4.59 2.06; H19 -1.67 -5.41 2.45; C20 0.41 -4.61 2.07; H21 0.97 -5.46 2.45; Rh(s) 1.05 0.66 -0.22; Rh(s) -1.62 0.62 -0.19; Rh(s) -0.30 -1.69 -0.02; Rh(s) -0.31 2.87 0.17; Rh(s) 1.04 -4.03 0.01; Rh(s) -1.65 -4.03 -0.01; O(l) 3.97 2.07 2.60; C(l) -4.55 2.09 1.41; C(l) 3.79 -4.10 1.82"}}, "notes": ["In RPBE the reactant lies above the free molecule at this structure, so barriers and rates from that state mean little there."], "doubts": ["Some of these results are doubtful; see the notes after them."], "notes_on_the_results": {"doubts": ["Rh(CH2CHCHCH2)(Cp)* has a ring that lies on the surface, and holds its Rh by only one carbon, so it's well on the way to splitting.", "Rh(CH2CHCHCH2)(Cp)* on the clean face has a ring that lies on the slab, and holds its Rh by only one carbon, so it's well on the way to splitting.", "In rev-vdW-DF2 2 of 5 starts of Rh(CH2CHCHCH2)(Cp)* on the clean face didn't stay as they were. The lowest of those became Rh(CH2CHCHCH2)* + (Cp)*, 0.44 eV below the given state, which may be short-lived."]}, "run_times": ["a search for a fragment's layers with the learned potential PET-MAD (162 atoms): 3,281 s on 16 vCPUs (AMD EPYC).", "anneals by molecular dynamics, and relaxations with a learned potential, and not DFT (124 atoms): 139 s on one shared H100.", "relaxations with a learned potential, and not DFT (124 atoms): 2 s on one shared H100.", "rev-vdW-DF2 relaxation of a slab in our DFT code, 4 runs (124 atoms): 182 to 451 s each on 16 vCPUs (AMD EPYC, Intel Xeon).", "rev-vdW-DF2 single point on a slab in our DFT code, with a search for lower electronic states, 3 runs (124 to 145 atoms): 210 to 1,522 s each on 16 vCPUs (AMD EPYC, Intel Xeon).", "a search for a fragment's poses with the learned potential PET-MAD (121 atoms): 1,165 s on 16 vCPUs (AMD EPYC).", "a search for a step's saddles with the learned potential PET-MAD, 2 runs (121 to 145 atoms): 2,481 to 2,628 s each on 16 vCPUs (AMD EPYC, Intel Xeon).", "a search for a fragment's poses among spectators with the learned potential PET-MAD (145 atoms): 1,540 s on 16 vCPUs (Intel Xeon).", "rev-vdW-DF2 search for a saddle and its ends in our DFT code, with the learned potential PET-MAD choosing the steps (145 atoms): 2,460 s on 16 vCPUs (AMD EPYC).", "r²SCAN+rVV10 single point on a slab in our DFT code, with a search for lower electronic states, 2 runs (124 to 145 atoms): 574 to 942 s each on 16 vCPUs (AMD EPYC, Intel Xeon).", "optB88-vdW single point on a slab in our DFT code, with a search for lower electronic states, 2 runs (124 to 145 atoms): 120 to 226 s each on 16 vCPUs (AMD EPYC).", "RPBE single point on a slab in our DFT code, with a search for lower electronic states, 2 runs (124 to 145 atoms): 93 to 134 s each on 16 vCPUs (AMD EPYC).", "rev-vdW-DF2 force constants of an adsorbate by finite differences in our DFT code, 4 runs (145 atoms): 1,167 to 1,893 s each on 16 vCPUs (AMD EPYC, Intel Xeon)."]}